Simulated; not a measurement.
{"formula": "Ba2YCu2InO7", "space_group": "P4/mmm", "property": "magnetic ordering temperature, exchange couplings and magnons", "method": {"name": "r²SCAN linear response, with a classical Monte Carlo", "program": "The DFT code and UppASD 6.0.2"}, "notes": ["The spins are turned slightly, with all the electrons free to relax, and the energy is mapped on E = −Σ J e·e over pairs of unit vectors, so a positive J favours parallel spins.", "The magnons are from linear spin-wave theory without anisotropy.", "The response leaves out the U with which the crystal was relaxed.", "The Curie–Weiss temperature is much rougher than an ordering temperature, and can have the wrong sign where couplings compete.", "A coupling's neighbours are the number of such pairs that an atom of its first site has, on average.", "With the same couplings, quantum spins S would have mean-field and Curie–Weiss temperatures (S + 1)/S times as large as these classical ones.", "The remaining notes are on the crystal's structure and ground state.", "In our tests on ten oxides and oxychlorides of divalent Cu, the gap in r²SCAN with a U missed measured ones by 0.4 eV on average, and was from 1.0 too narrow to 0.4 too wide.", "r²SCAN+U can choose the wrong magnetic order, or give one to a crystal that really has none."], "caution": "Some of these results are doubtful; see the notes after them.", "values": {"neel_temperature_K": 228, "mean_field_temperature_K": 394, "curie_weiss_temperature_K": -346, "model_keeps_the_order": true, "magnon_bandwidth_meV": 472, "fastest_magnon_speed_km_per_s": 140, "slowest_magnon_speed_km_per_s": 4.3, "mean_spins_with_what_they_induce_μB": {"Cu": 0.62}, "chief_couplings": [{"pair": "Cu–Cu", "distance_Å": 3.23, "neighbours": 1, "spins": "opposed", "J_meV": -2.6}, {"pair": "Cu–Cu", "distance_Å": 3.82, "neighbours": 4, "spins": "opposed", "J_meV": -20.3}, {"pair": "Cu–Cu", "distance_Å": 5.0, "neighbours": 4, "spins": "parallel", "J_meV": 0.42}, {"pair": "Cu–Cu", "distance_Å": 5.41, "neighbours": 4, "spins": "parallel", "J_meV": 6.1}, {"pair": "Cu–Cu", "distance_Å": 7.65, "neighbours": 4, "spins": "parallel", "J_meV": -6.2}, {"pair": "Cu–Cu", "distance_Å": 8.55, "neighbours": 8, "spins": "opposed", "J_meV": -1.4}, {"pair": "Cu–Cu", "distance_Å": 10.81, "neighbours": 4, "spins": "parallel", "J_meV": 2.4}]}, "structure": {"cell": {"a": 3.823, "c": 12.619}, "sites": [["Ba", "2g", 0, 0, 0.2927], ["Y", "1a", 0, 0, 0], ["Cu", "2h", 0.5, 0.5, 0.1279], ["In", "1d", 0.5, 0.5, 0.5], ["O", "1b", 0, 0, 0.5], ["O", "2h", 0.5, 0.5, 0.3409], ["O", "4i", 0, 0.5, 0.1133]], "relaxed_in": "r²SCAN+U (U = 3 eV on Cu)", "starting_structure": "a calculated one from the Open Quantum Materials Database"}, "ground_state": {"method": "r²SCAN+U", "program": "dft", "energy_above_hull_meV_per_atom": 58, "magnetic_order": "antiferromagnetic"}, "notes_on_the_results": {"notes": ["In this calculation it is an insulator, with a gap of 0.49 eV. That is judged on a k-mesh, between whose points so narrow a gap may close.", "All of one atom's couplings add up to: Cu +102 meV. In such a sum each counts as positive where it favours this order. The model fades them out between 7 and 14 Å, and each sum is of the faded ones, though the chief couplings are given whole. In the model, parallel spins lie 96 meV per spin above this order, with the structure held.", "In the model this order is stable against every small turn, so no spiral, canting or other order lies lower.", "In one direction its order has next to no stiffness, since its layers or chains are hardly coupled or since couplings cancel, and a lone layer or chain of such spins never quite orders. So the Monte Carlo's figure is only an estimate: the temperature at which the order spreads across the finite sample that was simulated, or across one of its layers. Whether and where the real crystal orders would depend on its anisotropy and on quantum fluctuations, which are left out.", "The response is on a k-mesh of 72 points, with a smearing of 0.05 eV.", "On Cu, r²SCAN's magnons are probably too high, as Sr₂CuO₂Cl₂'s are by nearly half."]}, "run_times": {"this_property": ["r²SCAN single point (26 atoms, 75 k-points, spin-polarised, light settings): 19 s on 16 vCPUs (AMD EPYC).", "r²SCAN single point with exchange couplings (26 atoms, 72 k-points, spin-polarised): 3.8 min on 16 vCPUs (Intel Xeon).", "UppASD, classical Heisenberg Monte Carlo temperature scan with the model's ground state and spin waves (4 spins and 240 couplings per cell, supercells of some thousands of spins): 5.6 min on 2 vCPUs (AMD EPYC).", "Together these used 77 vCPU-minutes."]}}